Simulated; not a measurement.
{"formula": "LiIn2NpCl6", "space_group": "C2/m", "property": "Bader charges", "method": {"name": "r²SCAN+U (U = 1 eV on Np), with Bader's analysis of the density", "program": "our DFT code", "known_error": "In our tests on over 100 crystals, our DFT code's and VASP's mean charges of an element differed by 0.01 e in the median, and by about 0.3 e at most, in perchlorates, where our DFT code's match a calculation with all the electrons."}, "notes": ["A Bader charge is not an oxidation state: in a salt it's usually smaller, and in an alloy it also counts how the atoms share the space.", "Our own script averages the atoms' charges, and gives any maximum of the density on a bond between two like atoms of a non-metal or metalloid to those atoms.", "The values leave out spin–orbit coupling.", "The remaining notes are on the crystal's structure and ground state.", "The ground state's moments on neptunium are the spins alone, without the orbital moments that spin–orbit coupling brings. The real moments on neptunium, and their order, may be quite different, or they may vanish.", "With spin–orbit coupling a gap in r²SCAN+U is usually too narrow, so it needn't be nearer the real one than the gap without.", "r²SCAN+U can choose the wrong magnetic order, or give one to a crystal that really has none."], "caution": "The crystal's structure or ground state is in some doubt; see the notes after the results.", "values": {"mean_charges_e": {"Li": 0.92, "In": 0.82, "Np": 2.1, "Cl": -0.78}, "mean_basin_volumes_Å3": {"Li": 3.8, "In": 32.4, "Np": 20.7, "Cl": 32.2}}, "structure": {"cell": {"a": 12.573, "b": 7.377, "c": 7.486, "beta": 125.55}, "sites": [["Li", "2a", 0, 0, 0], ["In", "4i", 0.2538, 0, 0.7803], ["Np", "2d", 0, 0.5, 0.5], ["Cl", "4i", 0.2396, 0, 0.3265], ["Cl", "8j", 0.0519, 0.2425, 0.8067]], "relaxed_in": "r²SCAN+U (U = 1 eV on Np)", "starting_structure": "a calculated one from the Alexandria database"}, "ground_state": {"method": "r²SCAN+U", "program": "our DFT code", "energy_above_hull_meV_per_atom": 52, "magnetic_order": "ferromagnetic", "kind_of_order_is_decided_in_this_method": false}, "notes_on_the_results": {"notes": ["The remaining notes are on the crystal's structure and ground state.", "The magnetic order is undecided, since the lowest states are too close to rank with confidence. The spins lie 7.3 Å or more apart and hardly couple, so they would be paramagnetic at all but the lowest temperatures.", "The gap depends on the order: in r²SCAN+U and on the same k-points, another state, with opposed spins and no net moment, has a gap that is 0.05 eV wider."]}, "run_times": {"this_property": ["Our DFT code, r²SCAN+U single point with Bader charges (10 atoms, 144 k-points, spin-polarised): 35 s on 16 vCPUs (Intel Xeon)."]}}